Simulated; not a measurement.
{"formula": "CaGeSiO5", "space_group": "C2/c", "property": "elastic stiffness", "method": {"name": "r²SCAN, from the stresses under strains of about 1% with the atoms relaxed, at 0 K", "program": "dft", "known_error": "In our tests of r²SCAN on semiconductors and insulators without moments, the bulk modulus was typically 6% from the measured one (167 crystals), and the shear modulus 4%, mostly too high (57)."}, "notes": ["The constants are the independent ones, in Voigt's notation, with x along a and y in the plane of a and b.", "The first three moduli are a polycrystal's, as Hill's means of Reuss's and Voigt's bounds, and they give the sound speeds and the Debye temperature. The hydrostatic bulk modulus is a single crystal's, in the limit of zero pressure. The minimum conductivity is Cahill's estimate of what vibrations alone would carry in the same solid fully disordered, at high temperature, and isn't the crystal's.", "An elastically stable crystal can still have unstable vibrations.", "The remaining notes are on the crystal's structure and ground state.", "The gap in r²SCAN is typically 20 to 30% too narrow, by our tests."], "caution": "Some of these results are doubtful; see the notes after them.", "values": {"bulk_modulus_GPa": 157, "shear_modulus_GPa": 68.4, "young_modulus_GPa": 179, "poisson_ratio": 0.31, "elastically_stable": true, "elastic_constants_GPa": {"C11": 239, "C12": 87.2, "C13": 78.2, "C22": 371, "C23": 105, "C33": 307, "C44": 33.3, "C55": 104, "C66": 79.7, "C15": 45.9, "C25": 9.6, "C35": -11.6, "C46": 31.7}, "density_g_per_cm3": 4.24, "hydrostatic_bulk_modulus_GPa": 151, "bulk_modulus_bounds_GPa": [151, 162], "shear_modulus_bounds_GPa": [50.3, 86.4], "universal_anisotropy_index": 3.7, "bulk_over_shear_modulus": 2.29, "young_moduli_along_x_y_z_GPa": [188, 318, 257], "linear_compressibilities_along_x_y_z_per_TPa": [3.32, 1.42, 1.87], "longitudinal_sound_speed_km_per_s": 7.65, "transverse_sound_speed_km_per_s": 4.02, "mean_sound_speed_km_per_s": 4.49, "debye_temperature_K": 605, "minimum_lattice_thermal_conductivity_W_per_m_K": 1.8}, "structure": {"cell": {"a": 6.483, "b": 8.606, "c": 6.767, "beta": 113.52}, "sites": [["Ca", "4e", 0, 0.3326, 0.25], ["Ge", "4a", 0, 0, 0], ["Si", "4e", 0, 0.6843, 0.25], ["O", "4e", 0, 0.0714, 0.25], ["O", "8f", 0.1014, 0.2063, 0.6121], ["O", "8f", 0.1887, 0.433, 0.9148]], "relaxed_in": "r²SCAN", "starting_structure": "a calculated one from the Open Quantum Materials Database"}, "ground_state": {"method": "r²SCAN", "program": "dft", "energy_above_hull_meV_per_atom": 0, "magnetic_order": "none"}, "notes_on_the_results": {"notes": ["The crystal is so anisotropic that its polycrystal's shear modulus, and what follows from that, is only a rough guide."]}, "run_times": {"this_property": ["r²SCAN relaxation in a fixed cell for the elastic constants, 9 runs (16 atoms, 120 k-points): from 8 s (2 steps) to 21 s (6 steps) on 16 vCPUs, summing to 2.3 min."]}}